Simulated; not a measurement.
{"formula": "C3H16As2N2O8", "space_group": "C2/c", "property": "effective masses", "method": {"name": "r²SCAN+rVV10 without spin–orbit coupling or phonons, as the bare bands' conductivity masses, averaged over each edge's carriers at 300 K", "program": "The DFT code and BoltzTraP2 26.3.1"}, "notes": ["A carrier's mass is the harmonic mean over directions.", "The distance to the next band is the least at one k-point, among the states within 0.1 eV of the edge.", "A density-of-states mass gives the effective density of states at 300 K, and can lie under the conductivity mass where a band isn't parabolic.", "Values are capped at 50 mₑ. A heavier mass is only rough, and the interpolation's noise can make it far too light.", "Coordinates of k are in the reciprocal axes of the conventional cell.", "The remaining notes are on the crystal's structure and ground state.", "In a crystal of molecules, the gap in r²SCAN+rVV10 was typically 35 to 45% narrower than by G₀W₀ in our tests."], "caution": "Some of these results are doubtful; see the notes after them.", "structure": {"cell": {"a": 18.906, "b": 4.582, "c": 14.914, "beta": 127.45}, "sites": [["C", "4e", 0, 0.1321, 0.25], ["C", "8f", 0.0817, 0.3196, 0.2963], ["H", "8f", -0.0079, 0.2356, 0.9405], ["H", "8f", 0.0118, -0.0088, 0.3171], ["H", "8f", 0.0729, 0.4553, 0.2301], ["H", "8f", 0.0952, 0.4602, 0.3642], ["H", "8f", 0.154, 0.0093, 0.2808], ["H", "8f", 0.1755, 0.0128, 0.4104], ["H", "8f", 0.1584, 0.3854, 0.6575], ["H", "8f", 0.217, 0.2736, 0.3758], ["As", "8f", 0.1405, 0.1577, 0.082], ["O", "8f", 0.0492, 0.3339, 0.9661], ["O", "8f", 0.105, 0.0947, 0.628], ["O", "8f", 0.1946, 0.4281, 0.1829], ["O", "8f", 0.2053, 0.0408, 0.0501], ["N", "8f", 0.162, 0.1364, 0.3434]], "relaxed_in": "r²SCAN+rVV10", "starting_structure": "a measured one from the Crystallography Open Database"}, "values": {"electron_mass_mₑ": 0.83, "electron_masses_by_direction_mₑ": {"along b": 0.7, "at 11° from the normal to the bc plane": 0.73, "at 11° from c": 1.2}, "electron_density_of_states_mass_mₑ": 0.83, "effective_density_of_conduction_states_at_300_K_per_cm3": 1.9e+19, "conduction_bottom_at": "Γ", "distance_to_the_next_conduction_band_eV": 0.47, "hole_mass_mₑ": 41, "hole_masses_by_direction_mₑ": {"at 17° from c": 25, "along b": 43, "at 17° from the normal to the bc plane": "over 50"}, "hole_density_of_states_mass_mₑ": 27, "effective_density_of_valence_states_at_300_K_per_cm3": 3.5e+21, "valence_top_at": "zone-boundary point k = (0.5, 0.5, −0.5)", "distance_to_the_next_valence_band_eV": 0.0}, "ground_state": {"method": "r²SCAN+rVV10", "program": "dft", "energy_above_hull_meV_per_atom": 102, "magnetic_order": "none"}, "notes_on_the_results": {"notes": ["Holes, whose edge lies at the zone-boundary point k = (0.5, 0.5, −0.5): 24.9 mₑ at 17° from c, 43.2 along b and 98 at 17° from the normal to the bc plane, with a harmonic mean of 40.8. Their density-of-states mass, with all bands and valleys, is 26.8 mₑ. At the edge's own wavevector, the next band lies 0.01 eV lower. Among the states within 0.1 eV of the edge, that vertical distance falls to zero."], "on_the_method": {"known_error": "We have no test on crystals of molecules or on bands as narrow as its holes', whose masses depend strongly on the functional, and whose real carriers often hop as small polarons."}}, "run_times": {"this_property": ["r²SCAN+rVV10 single point with band energies, 7 runs (62 atoms, 20 k-points): from 7 s (bands at 1 k-point) to 76 s (bands at 219 k-points) on 16 vCPUs, summing to 4.5 min.", "BoltzTraP2, band interpolation and Boltzmann transport (62 atoms, 12 bands, 490 irreducible k-points): 16 s on 4 vCPUs (Intel Xeon).", "Together these used 73 vCPU-minutes."]}}